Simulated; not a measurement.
{"formula": "TiCl2", "space_group": "P-3m1", "property": "infrared spectrum", "method": {"name": "r²SCAN+U+rVV10 (U = 1.4 eV on Ti), from the harmonic vibrations at Γ and the Born charges, with those charges from Berry phases, and with the electronic permittivity in HSE06", "program": "dft", "known_error": "In our tests of r²SCAN on 200 measured infrared and Raman lines of 41 crystals, half of the frequencies were within 1.6% and nine in ten within 7%, soft ones worst, but no intensity was compared with a measurement; none of those tests was on a magnet."}, "notes": ["In our tests HSE06's electronic permittivity was 5% below the measured one in MnO, and 7 to 25% below PBEsol+U's in four oxides.", "By symmetry, the optical modes are A1g + Eg, seen in Raman spectra alone; and A2u + Eu, seen in infrared spectra alone.", "Only a few kinds of bond are examined in naming a mode's motion, so it may also stretch others.", "The magnetic order has less symmetry than the atoms, and the modes are averaged over its domains, so any splitting that it causes is left out.", "The lines are at their harmonic, transverse frequencies. Stability away from Γ wasn't calculated. Intensities are areas, averaged over directions and for a mole of the formula as it's written. A relative one has the largest as 100, and is null where symmetry forbids the line. Brackets give the direction of the field that is absorbed. Only the main shares of the kinetic energy are given.", "The remaining notes are on the crystal's structure and ground state.", "In our tests on five chlorides and bromides, the gap in r²SCAN with a U was up to 1.5 eV too narrow.", "r²SCAN+U+rVV10 can choose the wrong magnetic order, or give one to a crystal that really has none."], "caution": "The crystal's structure or ground state is in some doubt; see the notes after the results.", "structure": {"cell": {"a": 3.705, "c": 5.792}, "sites": [["Ti", "1a", 0, 0, 0], ["Cl", "2d", "1/3", "2/3", 0.2416]], "relaxed_in": "r²SCAN+U+rVV10 (U = 1.4 eV on Ti)", "starting_structure": "a calculated one from the Materials Project"}, "values": {"infrared_active_lines": 2, "strongest_line_cm-1": 273, "its_intensity_km_per_mol": 298, "total_intensity_km_per_mol": 356, "highest_polar_longitudinal_frequency_cm-1": 322, "lines": [{"frequency_cm-1": 190, "symmetry": "Eg", "relative_intensity": null, "raman_active": true, "kinetic_energy": "Cl 100%"}, {"frequency_cm-1": 238, "symmetry": "A1g", "relative_intensity": null, "raman_active": true, "kinetic_energy": "Cl 100%"}, {"frequency_cm-1": 273, "symmetry": "Eu (⊥ c)", "relative_intensity": 100, "raman_active": false, "kinetic_energy": "Ti 60%, Cl 40%", "motion": "stretches Ti–Cl"}, {"frequency_cm-1": 283, "symmetry": "A2u (∥ c)", "relative_intensity": 20, "raman_active": false, "kinetic_energy": "Ti 60%, Cl 40%", "motion": "stretches Ti–Cl"}]}, "ground_state": {"method": "r²SCAN+U+rVV10", "program": "dft", "energy_above_hull_meV_per_atom": 0, "magnetic_order": "antiferromagnetic", "kind_of_order_is_decided_in_this_method": false}, "notes_on_the_results": {"notes": ["The Born charges, as means over directions and each element's atoms, are 1.83 for Ti and −0.91 for Cl. A line's dipole needn't follow from the mean Born charges, since their principal values run from 1.31 to 2.09 for Ti.", "The remaining notes are on the crystal's structure and ground state.", "The crystal's relaxation moved far from the starting structure.", "The lowest calculated mixture of competing phases rests on the fitted energy of Ti, with which that metal's compounds are usually off by 0.1 eV for each of its atoms, and seldom by over 0.3. Alloys and other metal-rich compounds of Ti are left out in r²SCAN+U+rVV10, and one of them might lower the mixture.", "The magnetic order is undecided, since the states that were compared may fill their orbitals differently.", "In its magnetic order, a distortion strains the crystal by up to 0.6%, which is averaged out in the structure that is given."]}, "run_times": {"this_property": ["r²SCAN+U+rVV10 finite-difference Γ-point phonons with their ground state (6 atoms, 120 k-points, spin-polarised): 68 s on 16 vCPUs (Intel Xeon).", "r²SCAN+U+rVV10 single point with Berry-phase polarisation, 4 runs (6 atoms, 200 k-points, spin-polarised): 21 to 35 s each on 4 vCPUs (Intel Xeon), summing to 2.0 min.", "r²SCAN+U+rVV10 single point with Berry-phase polarisation, 3 runs (6 atoms, 200 k-points, spin-polarised): 8 to 12 s each on 16 vCPUs (AMD EPYC), summing to 29 s.", "HSE06 single point (6 atoms, 32 k-points, spin-polarised): 40 s on 16 vCPUs (Intel Xeon).", "HSE06 DFPT permittivity and Born charges with their ground state (6 atoms, 32 k-points, further k-points of its own for the field's response, spin-polarised): 2.0 min on 16 vCPUs (Intel Xeon).", "Together these used 76 vCPU-minutes."]}}